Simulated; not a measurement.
{"formula": "LiCr5S8", "space_group": "Cm", "property": "effective masses", "method": {"name": "r²SCAN without spin–orbit coupling or phonons, as the bare bands' conductivity masses, averaged over each edge's carriers at 300 K", "program": "The DFT code and BoltzTraP2 26.3.1"}, "notes": ["A carrier's mass is the harmonic mean over directions.", "The distance to the next band is the least at one k-point, among the states within 0.1 eV of the edge.", "The moments are held in their order, which a real crystal may have lost at 300 K. Another order, even of nearly the same energy, can halve or double a heavy mass.", "Values are capped at 50 mₑ. A heavier mass is only rough, and the interpolation's noise can make it far too light.", "The remaining notes are on the crystal's structure and ground state.", "r²SCAN can choose the wrong magnetic order, or give one to a crystal that really has none."], "caution": "Some of these results are doubtful; see the notes after them.", "structure": {"cell": {"a": 18.013, "b": 3.463, "c": 8.745, "beta": 105.28}, "sites": [["Li", "2a", 0, 0, 0], ["Cr", "2a", 0.0471, 0, 0.3519], ["Cr", "2a", 0.0928, 0, 0.7001], ["Cr", "2a", 0.3879, 0, 0.3666], ["Cr", "2a", 0.6844, 0, 0.0333], ["Cr", "2a", 0.7291, 0, 0.3885], ["S", "2a", 0.1475, 0, 0.2089], ["S", "2a", 0.2154, 0, 0.8795], ["S", "2a", 0.3022, 0, 0.5335], ["S", "2a", 0.4748, 0, 0.1941], ["S", "2a", 0.5593, 0, 0.8552], ["S", "2a", 0.6267, 0, 0.5266], ["S", "2a", 0.8115, 0, 0.2173], ["S", "2a", 0.9637, 0, 0.5193]], "relaxed_in": "r²SCAN", "starting_structure": "a calculated one from the Alexandria database"}, "values": {"electron_mass_mₑ": 3.7, "electron_masses_by_direction_mₑ": {"along b": 1.3, "at 3° from a": 25, "at 3° from the normal to the ab plane": "over 50"}, "electron_density_of_states_mass_mₑ": 8.7, "effective_density_of_conduction_states_at_300_K_per_cm3": 6.4e+20, "distance_to_the_next_conduction_band_of_its_spin_eV": 0.0, "hole_mass_mₑ": 9.3, "hole_masses_by_direction_mₑ": {"along b": 4.0, "at 2° from a": 16, "at 2° from the normal to the ab plane": "over 50"}, "hole_density_of_states_mass_mₑ": 7.1, "effective_density_of_valence_states_at_300_K_per_cm3": 4.8e+20, "distance_to_the_next_valence_band_of_its_spin_eV": 0.09}, "ground_state": {"method": "r²SCAN", "program": "dft", "energy_above_hull_meV_per_atom": 32, "magnetic_order": "antiferromagnetic"}, "notes_on_the_results": {"notes": ["Electrons: 1.31 mₑ along b, 24.8 at 3° from a and 150 at 3° from the normal to the ab plane, with a harmonic mean of 3.69. Their density-of-states mass, with all bands and valleys, is 8.71 mₑ. At the edge's own wavevector, the next band of its spin lies 0.04 eV higher. Among the states within 0.1 eV of the edge, that vertical distance falls to zero.", "Holes: 4.04 mₑ along b, 15.7 at 2° from a and 100 at 2° from the normal to the ab plane, with a harmonic mean of 9.35. Their density-of-states mass, with all bands and valleys, is 7.12 mₑ. At the edge's own wavevector, the next band of its spin lies 0.18 eV lower. Among the states within 0.1 eV of the edge, that vertical distance falls to about 0.09 eV.", "The magnetic cell is twice as large as the crystal's primitive cell. That folds the bands, so the next band can be the same one, brought from another wavevector.", "The remaining notes are on the crystal's structure and ground state.", "An estimate puts this formula's other structure higher. It rests on a stored DFT result in the DFT code's r²SCAN.", "Without a U, the gap in r²SCAN of a compound with moments on an open d shell can be several times too narrow."], "on_the_method": {"known_error": "We have no test on magnets or on bands as narrow as its electrons' and holes', whose masses depend strongly on the functional, and whose real carriers often hop as small polarons."}}, "run_times": {"this_property": ["r²SCAN single point with band energies, 6 runs (28 atoms, 96 k-points, spin-polarised): from 32 s (bands at 2 k-points) to 11 min (bands at 320 k-points) on 16 vCPUs, summing to 30 min.", "BoltzTraP2, band interpolation and Boltzmann transport (28 atoms, 26 bands, 467 irreducible k-points): 8 s on 4 vCPUs (AMD EPYC).", "Together these used 8.0 vCPU-hours."]}}